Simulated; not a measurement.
{"formula": "NaPbInF6", "space_group": "P4_2nm", "property": "spin–orbit splittings at the band edges", "method": {"name": "r²SCAN with spin–orbit coupling", "program": "dft", "known_error": "In our tests on 11 semiconductors with no atom heavier than tellurium, r²SCAN's split-off energies were typically 5% under the measured ones (in Carrier and Wei, arXiv:cond-mat/0403409), while its gaps are usually too narrow, and its spin splittings have had only one test against measurement (Sakano et al., arXiv:1205.3005)."}, "notes": ["The bands, and so the gap, were made self-consistent with spin–orbit coupling, with no atom moved.", "Coordinates of k are in the reciprocal axes of the conventional cell.", "The remaining notes are on the crystal's structure and ground state.", "Without spin–orbit coupling, the gap in r²SCAN of a halide of Tl or Pb is typically about 10% too narrow.", "With spin–orbit coupling a gap in r²SCAN is usually too narrow, so it needn't be nearer the real one than the gap without."], "values": {"r²SCAN_gap_without_the_coupling_eV": 5.08, "r²SCAN_gap_with_the_coupling_eV": 4.7, "valence_top_at": "near k = (0.29, 0.27, 0)", "conduction_bottom_at": "near k = (0.42, 0, 0)", "valence_spin_splitting_meV": 3, "conduction_spin_splitting_meV": 120, "conduction_spin_splitting_coefficient_α_eV_Å": 0.56}, "structure": {"cell": {"a": 5.248, "c": 10.692}, "sites": [["Na", "2a", 0, 0, 0], ["Pb", "2a", 0, 0, 0.3299], ["In", "2a", 0, 0, 0.6647], ["F", "4c", 0.1769, 0.1769, 0.8167], ["F", "4c", 0.1923, 0.1923, 0.5228], ["F", "4c", 0.2178, 0.2178, 0.1605]], "relaxed_in": "r²SCAN", "starting_structure": "a calculated one from the Alexandria database"}, "ground_state": {"method": "r²SCAN", "program": "dft", "energy_above_hull_meV_per_atom": 33, "magnetic_order": "none"}, "notes_on_the_results": {"notes": ["Without the coupling, neither edge is a threefold level that lies clear of the other bands, so no split-off energy is given.", "Spins at the valence edge: the band's two branches lie 2.5 meV apart. The edge is a valley away from the k-points at which time reversal makes them meet, so it has no linear coefficient.", "Spins at the conduction edge: the band's two branches lie 116 meV apart. The edge lies 0.100 Å⁻¹ from X, where time reversal makes them meet, and 27 meV lower than the band there. Near X they part by 2αk, with a linear coefficient α of 0.56 eV Å along [1 0 0] and next to nothing across it. The spins keep mostly to one axis, along [0 1 0]. Their component along it makes up 100% of their squared length, with each direction of k weighted by its splitting squared. The points that are equivalent to it, or nearly, have other axes, and over them all the share is 50%. Rashba's pattern makes up 50% of the spins' squared length, with the same weights."]}, "run_times": {"this_property": ["r²SCAN+SOC single point with band energies (18 atoms, 36 k-points, with a search for the band edges over many further k-points): 27 s on 16 vCPUs (AMD EPYC)."]}}